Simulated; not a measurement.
{"formula": "Na4PbO4", "space_group": "P-1", "property": "point defect", "of": {"defect": "interstitial Pb"}, "method": {"name": "r²SCAN supercell at one k-point, searched from several starting structures in PBEsol, corrected for its size, and set against HSE06's band edges", "program": "VASP 6.6.1, with our DFT code for the band edges and the permittivity, and pydefect 0.10.1 for the correction"}, "notes": ["Charges from +4 to 0 were calculated, in a supercell of 54 atoms whose images lie 9.8 Å apart. There, at one mean-value k-point, away from Γ, VASP relaxed eleven defect structures with PBEsol, and then, with r²SCAN, the best at each charge that the defect held. A relaxation stops, often at its first step in the second functional, once it is predicted to gain under 4 meV more in the first or 8 meV in the second, and that gain is counted. One that runs out of steps may have up to 50 meV left. The size correction (after Kumagai and Oba) uses a static permittivity of 6.7 to 8.5 by axis.", "Only its likeliest places were calculated, so a lower one may have been missed. Only the nearest neighbours are listed, so longer bonds may be left out.", "The remaining notes are on the crystal's structure and ground state.", "The gap in r²SCAN is typically 20 to 30% too narrow, by our tests."], "caution": "Some of these results are doubtful; see the notes after them.", "structure": {"cell": {"a": 5.931, "b": 5.936, "c": 8.965, "alpha": 70.93, "beta": 82.49, "gamma": 68.76}, "sites": [["Na", "2i", 0.2214, 0.1121, 0.2054], ["Na", "2i", 0.2357, 0.9808, 0.5677], ["Na", "2i", 0.2461, 0.564, 0.4086], ["Na", "2i", 0.2518, 0.7481, 0.9949], ["Pb", "2i", 0.225, 0.3389, 0.7709], ["O", "2i", 0.0107, 0.1155, 0.8041], ["O", "2i", 0.0147, 0.685, 0.6225], ["O", "2i", 0.3419, 0.348, 0.9734], ["O", "2i", 0.4915, 0.1996, 0.6146]], "relaxed_in": "r²SCAN", "starting_structure": "a calculated one from the Materials Project"}, "values": {"stable_charges": null, "transition_levels": null, "formation_energy_with_fermi_level_at_valence_band_top_eV": null, "formation_energy_with_fermi_level_in_mid_gap_eV": null}, "ground_state": {"method": "r²SCAN", "program": "our DFT code", "energy_above_hull_meV_per_atom": 22, "magnetic_order": "none"}, "notes_on_the_results": {"notes": ["The band edges are HSE06's, by our DFT code, 2.8 eV apart. Aligned by the mean electrostatic potential, HSE06's valence-band top lies 0.70 eV below r²SCAN's, and its conduction-band bottom 0.30 eV above r²SCAN's, whose gap is 1.82 eV with the supercell's settings. These values leave out spin–orbit coupling, which hardly changes the ground state's gap. Unless it is said below, a deep level stays put while those edges move, so its depth changes by that edge's shift.", "The defect's levels aren't settled, since at a charge of +4 and +3 the whole cell rearranged. Started from the same rearrangement, the perfect supercell gains nothing that matters in PBEsol, so the rearrangement is the defect's own, and reaches too far for this cell.", "The study goes on without counting those runs of the defect, so none of the numbers below is settled. That leaves no calculated state at a charge of +4, though one there may be stable. It may lie far lower, so any formation energy below may be far too high, and any charge beyond those that were calculated is a guess. As the Fermi level rises through the gap, the defect's charge goes from +2 to +1, then 0. (+2/+1) lies 1.71 eV above the valence-band top and 1.10 eV below the conduction-band bottom: its electron traps itself on and around one O (one with 4 Na and 1 Pb neighbours). That comes from the closed shell's own orbital, counted from the band edge, which avoids the self-interaction that spreads such a carrier. This level moves with that edge, so HSE06's shift is no part of its depth. In our tests an electron that spreads this far over its neighbours came out up to 1 eV deeper than in HSE06, where that charge often wasn't stable. (+1/0) isn't settled: at a charge of 0, a further electron may well be held like the one before it, but this method can't show by how much. It isn't known whether the defect can turn negative.", "At a charge of +2, it has 4 O at 2.20 to 2.67 Å, and one Na atom has moved 1.3 Å away from it. At a charge of +1 the defect has the trapped electron. 25% of its orbital is on one O, with 22% on one Pb and 42% in all on three more O nearby. The first O's bond to Pb, of 2.06 Å, lengthens by 0.16 Å, and its 4 bonds to Na, of 2.36 to 2.41 Å, shorten by between 0.06 and 0.10 Å. The O moves 0.20 Å relative to those neighbours.", "Formation energy, not settled: 0.97 eV with the Fermi level in mid-gap (−1.85 eV at the valence-band top and 2.57 eV or less at the conduction-band bottom), under the conditions of growth that favour the defect most, with a chemical potential, counted from the element at 0 K, of −1.43 eV for Pb, in equilibrium with solid Na₆PbO₅ from the Materials Project and solid Na₆Pb₂O₅ (structure by analogy). Under the conditions that favour it least, it costs 1.22 eV more. Where the energy is below zero, the defect would form until it had moved the Fermi level. These energies put the crystal 22 meV per atom above its competing phases of other formulas, which is within the functional's error, so it is taken as level with them, which narrows the chemical potentials' range or fixes them.", "At a charge of +1 the defect can capture a hole from the valence-band top, which frees 1.71 eV. Its luminescence isn't settled, since its levels aren't, so these numbers are only for information. The atoms then move, by 2.5 amu^½ Å in mass-weighted distance, and give 0.97 eV to phonons, so the emission peaks at 0.74 eV. Of that relaxation, 0.35 eV is the correction for the cell's size, mostly for the ions' polarisation beyond it. The motion and its forces are only those within the cell. By the forces that set off that motion, the phonons' mean energy is 53 meV, and so the Huang–Rhys factor is 18. That makes the band 0.54 eV wide at half its height in the cold, and 0.61 eV at 300 K. The two states' parabolas cross 0.14 eV up, which is the classical barrier to capture without light. Any error in HSE06's gap passes into these energies.", "At a charge of +4 and +3 at least one starting structure didn't settle, or rearranged the whole cell, and is left out.", "These further numbers aren't settled. States at a charge of +4 and +3 aren't counted, since the whole cell rearranged. If they are counted, then by r²SCAN's own states, at +4, +3 and +2, without the trapped one, (+4/+2) lies 0.14 eV above the valence-band top, and the uncounted state at a charge of +3 misses being stable by 0.27 eV.", "The remaining notes are on the crystal's structure and ground state.", "Learned potentials relaxed some other structures of this formula and put them higher, and DFT didn't calculate them, so one may still be lower."], "on_the_method": {"known_error": "This sort of defect wasn't checked systematically, but donors' levels deeper than 0.1 eV were 0.4 eV from measured ones on average, and anion vacancies' 0.6 eV; formation energies were 0.5 eV off for Schottky and Frenkel pairs, nearly all in halides, and a like calculation of neutral oxygen vacancies was 0.8 eV off."}}, "run_times": {"this_property": ["Our DFT code, r²SCAN single point (18 atoms, 32 k-points): 19 s on 4 vCPUs (AMD EPYC).", "Our DFT code, HSE06 single point (18 atoms, 32 k-points): 1.8 min on 16 vCPUs (AMD EPYC).", "Our DFT code, r²SCAN single point with band energies (18 atoms, 75 k-points, bands at 4 k-points): 8 s on 16 vCPUs (AMD EPYC).", "Our DFT code, r²SCAN DFPT Γ-point phonons, permittivity and Born charges with their ground state (18 atoms, 60 k-points, further k-points of its own for the field's response): 94 s on 16 vCPUs (AMD EPYC).", "pydefect, finite-size charge corrections, 21 runs: 2 to 3 s each on 4 vCPUs, summing to 47 s.", "Its runs, timed or not, include those on the perfect crystal, and any on an element, but not those behind its hull of competing phases."]}}